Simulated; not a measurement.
{"formula": "AcCrRuO6", "space_group": "C2", "property": "magnetic ground state among collinear orders", "method": {"name": "r²SCAN+U (U = 1 eV on Cr)", "program": "dft", "known_error": "On oxides and halides with a U in our tests, it told rightly whether a magnet has a net moment or is an antiferromagnet in 158 of 184, missed measured ordered moments by 0.3 μB on average, and gave an order to 10 of 11 that really have none."}, "notes": ["The moments are spins alone, and a site's is that within a sphere whose radius is about 0.4 of its atom's shortest bond. That holds only a third to three quarters of a 4d or 5d ion's spin.", "A label such as O3 counts that element's sites, in the structure's order.", "The values with spin–orbit coupling rest on a further run, with no atom moved and the spins started along c. All the others leave it out.", "The magnetic orders were compared without spin–orbit coupling, which is strong on Ru, and can change which is lowest.", "With a U, an order of the d orbitals can distort a crystal far more than it really does."], "caution": "Some of these results are doubtful; see the notes after them.", "structure": {"cell": {"a": 5.171, "b": 8.795, "c": 5.35, "beta": 91.04}, "sites": [["Cr", "2a", 0, 0, 0], ["Ac", "2b", 0, 0.3284, 0.5], ["Ru", "2a", 0, 0.6585, 0], ["O", "4c", 0.1237, 0.8281, 0.1962], ["O", "4c", 0.1898, 0.1312, 0.2024], ["O", "4c", 0.1917, 0.5154, 0.2068]], "relaxed_in": "r²SCAN+U (U = 1 eV on Cr)", "starting_structure": "a calculated one from the Alexandria database"}, "values": {"magnetic_order": "antiferromagnetic", "kind_of_order_is_decided_in_this_method": true, "net_moment_μB_per_formula_unit": 0.0, "site_moments_μB": {"Cr": [1.75, -1.75], "Ru": [1.5, -1.5], "O3": [0.14, -0.14], "O1": [0.16, -0.16]}, "with_spin_orbit": {"sizes_of_spin_moments_μB": {"Cr": 1.75, "Ru": 1.49, "O": {"from": 0.0, "to": 0.16}}}, "without_it_on_the_same_k_points": {"sizes_of_spin_moments_μB": {"Cr": 1.75, "Ru": 1.5, "O": {"from": 0.0, "to": 0.16}}}, "list_of_orders_from_another_structure_or_filling": [{"order": "spins opposed in 2/3 of the Cr–Ru pairs at 2.96 Å and none of the Cr–Cr pairs at 5.33 Å", "energy_meV_per_magnetic_atom": -21}, {"order": "spins opposed in 2/3 of the Cr–Ru pairs at 2.96 Å and all of the Cr–Cr pairs at 5.33 Å", "energy_meV_per_magnetic_atom": -21}, {"order": "the ground state's order (spins opposed in 1/3 of the Cr–Ru pairs at 2.96 Å and all of the Cr–Cr pairs at 5.33 Å)", "energy_meV_per_magnetic_atom": -19.8}, {"order": "parallel spins", "energy_meV_per_magnetic_atom": 0}, {"order": "spins opposed in all of the Cr–Ru pairs at 2.96 Å and all of the Cr–Cr pairs at 5.33 Å", "energy_meV_per_magnetic_atom": 50}, {"order": "Cr opposed to Ru (spins opposed in all of the Cr–Ru pairs at 2.96 Å and none of the Cr–Cr pairs at 5.33 Å)", "energy_meV_per_magnetic_atom": 54}]}, "ground_state": {"method": "r²SCAN+U", "program": "dft", "energy_above_hull_meV_per_atom": 33}, "notes_on_the_results": {"notes": ["By their coarse meshes of k-points, the list's energies can be several meV off.", "The runs in the list of orders had another structure, spin state or filling of the orbitals than the ground state, so their energies don't measure the coupling of its spins.", "The crystal's relaxation began in space group P312 with 9 atoms in the primitive cell, and didn't keep that symmetry.", "Spins are parallel out to 2.94 Å, and opposed in all of the Cr–Ru pairs at 3.00 Å.", "This is the lowest state found from 16 collinear starts. The list's distances and energies, per Cr or Ru atom, are from rougher runs with fewer k-points, on the structure to which parallel spins first relaxed. With the two compared states relaxed and with the full k-points, this state lies 25 meV per Cr or Ru atom below parallel spins. The order that is lowest in the list has no final run to set against this one, so the pattern of the opposed spins is in doubt. The list leaves out further states, from −17.6 up. In the list, the states at −19.8, 0, +50 and +54 are metals.", "Parallel spins gain 44 meV per Cr or Ru atom by a distortion that changes the crystal's symmetry, to which an opposed order led, and the comparison allows for that.", "The electrons with a U may settle in several states, and this is the lowest that a search found in this cell. The orbitals with a U have less symmetry than the starting structure, and the atoms were free to follow.", "The crystal has moments on Ru, which has no U, and in our tests on such compounds the gap in r²SCAN+U was typically a third of HSE06's."]}}